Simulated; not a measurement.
{"formula": "NiTe2", "space_group": "P-3m1", "property": "optical response and colour of a metal", "method": {"name": "r²SCAN+rVV10", "program": "dft", "known_error": "In our tests on 21 metals, its reflectance near 633 nm missed the measured one by 4 percentage points in the median, but by 19 to 28 in copper, TiN and AuAl₂, and in an earlier test by 38 in VN."}, "notes": ["The spectrum is that of independent particles, without local fields or spin–orbit coupling. The free electrons' damping isn't calculated, but taken as 0.1 eV. The transitions between bands are smeared by 0.1 eV, and their lifetimes, which would smooth peaks and dips, are left out.", "A reflectance is a flat surface's at normal incidence, and the colour is that of its mirror reflection in daylight. They and ε are means over polarisations. The film is free-standing and has that mean ε, and the sunlight is AM1.5G. The sphere is far smaller than the wavelength, and a value for a range is a mean over photon energy. The dip is the lowest clear local minimum from 390 to 750 nm, and its place is only rough.", "Local fields would change ε most for light polarised perpendicular to its layers.", "The lowest plasmon is taken as the first energy at which ε₁ rises through zero with an ε₂ under 2, or under 5 if that zero is sharp. The strongest peak of energy loss can lie far higher. Over 8 eV ε₁ often grazes zero, so the plasmon can be many eV wide, and another zero could have counted. Its energy hasn't been tested against measurement."], "values": {"unscreened_plasma_energy_of_free_electrons_eV": 4.98, "least_unscreened_plasma_energy_over_polarisations_eV": 4.9, "polarisation_of_plasmon_and_onset": "none, as they are those of the mean ε", "lowest_plasmon_eV": 18.46, "interband_onset_eV": null, "reflectance_percent": {"450 nm": 57, "550 nm": 71, "633 nm": 70, "650 nm": 69}, "permittivity_at_633_nm": {"ε1": -14, "ε2": 24}, "dip_in_reflectance": {"wavelength_nm": 400, "reflectance_percent": 46}, "interband_ε2": {"0.5 eV": 64, "0.75 eV": 47, "1 eV": 41, "1.25 eV": 37, "1.5 eV": 32, "2 eV": 22, "3 eV": 7.7, "5 eV": 5.3}, "plasmonic_quality_−ε1/ε2_at_633_nm": 0.6, "colour_CIELAB": {"L*": 87, "a*": -3, "b*": 10, "C*": 11}, "sunlight_absorbed_by_an_opaque_piece_percent": 33, "daylight_through_a_10_nm_film_percent": 25, "width_of_hyperbolic_range_eV": 0.0, "absorption_of_a_small_sphere_in_water_um2_per_um3": {"400 to 700 nm": 21, "700 to 1350 nm": 3.9}, "mean_interband_ε2_from_800_to_2500_nm": 42}, "structure": {"cell": {"a": 3.85, "c": 5.288}, "sites": [["Ni", "1a", 0, 0, 0], ["Te", "2d", "1/3", "2/3", 0.2459]], "relaxed_in": "r²SCAN+rVV10", "starting_structure": "a measured one from the Crystallography Open Database"}, "ground_state": {"method": "r²SCAN+rVV10", "program": "dft", "energy_above_hull_meV_per_atom": 0, "magnetic_order": "none"}, "notes_on_the_results": {"notes": ["The free electrons' plasma energy is 4.98 eV (5.0 across c and 4.9 along c). The mean ε₁ first rises through zero at 5.90 eV, but with an ε₂ of 4.7 that is too damped to count as a plasmon. With such a loss a zero counts only if its width is under a fifth of its energy, and this one's is 5.37 eV. The lowest zero that is sharp, or has little loss, is the plasmon at 18.46 eV.", "Up to 8 eV, the mean ε₂ of the transitions between bands has local peaks of 11 at 3.3 eV and 5.9 at 6.6 eV. It is already over 1 at 0.3 eV, the lowest energy that is looked at, so no onset is given. A clear window, in which it stays under 1 just above the plasmon, is looked for only where the plasmon lies under 5 eV.", "At 633 nm, depending on the polarisation, it reflects 71% across c and 68% along c, a contrast of 4 points by the unrounded values.", "The absorption of a small sphere of it in water has no strong, clear peak between 0.5 and 5 eV, but rises to 77 μm² per μm³ by 5 eV. The sphere's plasmon needs ε₁ near −3.5 and a small ε₂.", "From 4.61 eV to 6.67 eV, ε₁ is negative for one polarisation and positive for another, and that is the widest of several such stretches. But to count as hyperbolic it has to be larger in size than ε₂ in both, and no such range is 0.05 eV wide. Within that stretch it comes nearest at 6.45 eV, where ε is 1.1 + 6.4i across c and −0.75 + 4.4i along c."]}, "run_times": {"this_property": ["r²SCAN+rVV10 single point with independent-particle optics (3 atoms, 972 k-points, 25 empty bands): 3.2 min on 4 vCPUs (AMD EPYC)."]}}